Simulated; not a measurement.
{"formula": "Co2Ni3", "space_group": "Fdd2", "property": "relaxed structure and formation energy", "method": {"name": "r²SCAN", "program": "dft", "known_error": "On magnetic metals in our tests, it missed measured formation enthalpies by 0.08 eV per atom and volumes by 2% on average. Its competing phases and elements may have used any of our builds. Put on one zero, their energies agreed within 0.13 meV per atom in nine of ten, but about one magnetic run in fifty ended in another state."}, "notes": ["A learned potential took the relaxation's first steps, and DFT finished it. No distortion of lower symmetry was looked for, except any that an order of spins or orbitals brings, so the crystal may be unstable against one.", "The hull is built from a list of measured and predicted phases of these elements, in the same method. Most of those were relaxed by a learned potential and then loosely by DFT, which in a few left the potential's cell as it was.", "In our tests the cohesive energies of 22 transition metals missed by 0.4 eV per atom on average, and a compound carries its elements' errors in proportion.", "The states at the Fermi level are averaged over about 0.1 eV.", "A label such as Ni1 counts that element's sites, in the structure's order.", "The formation energy is relative to ferromagnetic fcc Co (lower in r²SCAN than its usual form) and ferromagnetic fcc Ni.", "r²SCAN puts the magnetic metals Cr, Fe and Co too low in energy beside many of their compounds, so one that has been made can seem unstable, most of all where that element is among its competing phases. In our tests, the formation energies of CoSb, Co₂P, Zr₂Co, HfCo₂, FeGe, FeSi and Cr₃Si lay about 0.1 to 0.2 eV per atom above measured ones, but those of Pt's alloys with Cr or Fe (CrPt₃, FePt, FePt₃ and Fe₃Pt) lay about as far below.", "r²SCAN can give a metal moments that are too large, or that the real one lacks, and can choose the wrong order."], "structure": {"cell": {"a": 8.318, "b": 11.964, "c": 4.317}, "sites": [["Co", "16b", 0.0201, 0.2021, 0], ["Ni", "8a", 0, 0, 0.0389], ["Ni", "16b", 0.0326, 0.1009, 0.5218]], "relaxed_in": "r²SCAN", "before_relaxation": {"source": "a calculated one from the Alexandria database", "space_group": "Fdd2", "cell": {"a": 8.383, "b": 12.093, "c": 4.36}, "sites": [["Co", "16b", 0.0208, 0.2024, 0], ["Ni", "8a", 0, 0, 0.0384], ["Ni", "16b", 0.0325, 0.1005, 0.5226]]}}, "values": {"formation_energy_eV_per_atom": 0.093, "energy_above_hull_meV_per_atom": 113, "cohesive_energy_eV_per_atom": 4.59, "band_gap_eV": 0.0, "states_at_fermi_level_per_eV_per_atom": 1.03, "unenhanced_sommerfeld_coefficient_mJ_per_K2_per_mol_of_atoms": 2.43, "density_g_per_cm3": 9.09, "volume_Å3_per_atom": 10.74, "magnetic_order": "ferromagnetic", "kind_of_order_is_decided_in_this_method": true, "net_moment_μB_per_formula_unit": 5.96, "dimensions_of_bonding": 3, "is_polar": true, "nearest_neighbours_Å": {"Co–Ni": 2.35}, "neighbours": {"Co": "9 Ni at 2.35 to 2.61 Å and 2 Co at 2.47 Å", "Ni1": "6 Co (2 at 2.35, 2 at 2.43 and 2 at 2.49 Å) and 6 Ni (2 at 2.42, 2 at 2.55 and 2 at 2.73 Å) [distorted anticuboctahedron]", "Ni2": "6 Co at 2.38 to 2.61 Å and 6 Ni at 2.41 to 2.73 Å"}, "lowest_mixture_of_other_formulas": [{"formula": "CoNi", "space_group": "Pmma", "share_of_atoms": 0.743, "formation_energy_eV_per_atom": -0.024, "structure_is_from": "our own calculations"}, {"formula": "CoNi8", "space_group": "I4/mmm", "share_of_atoms": 0.257, "formation_energy_eV_per_atom": -0.007, "structure_is_from": "Alexandria"}], "energy_above_that_mixture_meV_per_atom": 113, "lower_form_from_the_search_of_magnetic_orders": {"space_group": "C2/c", "cell": {"a": 4.21, "b": 12.511, "c": 4.214, "beta": 107.12}, "sites": [["Co", "4e", 0, 0.0507, 0.25], ["Co", "4e", 0, 0.6489, 0.25], ["Ni", "4e", 0, 0.2505, 0.25], ["Ni", "4e", 0, 0.4498, 0.25], ["Ni", "4e", 0, 0.8501, 0.25]]}}, "measured": ["Measured on Co0.4Ni0.6 (alloy, Fm-3m): density 9 g/cm³ (film, electrodeposited)."], "notes_on_the_results": {"notes": ["The search of magnetic orders also led to another form, with space group C2/c and 10.61 Å³ per atom, which is 93 meV per atom lower. That form is ferromagnetic, with moments of up to 2.03 μB within atomic spheres.", "Neighbours in that form: Co1 has 4 Co (2 at 2.44 and 2 at 2.46 Å) and 8 Ni (4 at 2.45, 3 at 2.50 and 1 at 2.51 Å) [cuboctahedron]. Co2 has 2 Co at 2.44 Å and 10 Ni at 2.44 to 2.52 Å [cuboctahedron]. Ni1 has 7 Ni (4 at 2.45, 1 at 2.49 and 2 at 2.50 Å) and 5 Co (2 at 2.45, 2 at 2.46 and 1 at 2.50 Å) [cuboctahedron]. Ni2 has 7 Co at 2.44 to 2.50 Å and 5 Ni (4 at 2.45 and 1 at 2.49 Å) [cuboctahedron]. Ni3 has 6 Co at 2.45 to 2.52 Å and 6 Ni at 2.45 Å [cuboctahedron].", "The other values and the later notes are of the crystal, and not of that form.", "Another structure of this formula, one from Alexandria in space group I4/mmm, lies 104 meV per atom below the crystal. That structure has a formation energy of −0.011 eV per atom and 10.6 Å³ per atom, and is listed with 5 atoms in its primitive cell. On its own mesh of k-points, that structure's gap is zero in r²SCAN."]}, "run_times": {"relaxation_and_ground_state": ["The learned potential PET-OMat, first guess at the structure, which DFT may not use (10 atoms): 8 s on 4 vCPUs (AMD EPYC).", "r²SCAN single point, 6 runs (10 atoms): from 25 s (480 k-points, light settings) to 2.0 min (480 k-points, spin-polarised, light settings) on 4 vCPUs (Intel Xeon), summing to 6.3 min.", "r²SCAN single point, 15 runs (spin-polarised): from 18 s (10 atoms, 480 k-points, light settings) to 3.0 min (40 atoms, 120 k-points, light settings) on 16 vCPUs, summing to 16 min.", "r²SCAN relaxation, 9 runs (spin-polarised): from 16 s (10 atoms, 375 k-points, 5 steps) to 7.0 min (40 atoms, 108 k-points, 17 steps) on 16 vCPUs, summing to 29 min.", "r²SCAN single point (10 atoms, 480 k-points, spin-polarised, light settings): 4.0 min on 4 vCPUs (Intel Xeon).", "r²SCAN single point with band energies (10 atoms, 864 k-points, bands at 313 k-points, spin-polarised): 45 s on 16 vCPUs (AMD EPYC).", "Together these used 13 vCPU-hours."]}}